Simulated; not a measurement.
{"step": "O–H → H on another O, sought towards the channel's middle, in a cell of charge +1", "site": "one of the stack's own O atoms", "place": "3.2 Å into the amorphous Al₂O₃ from interface 1, amorphous In₃GaZn₂O₈ under amorphous Al₂O₃", "stack": "amorphous Al₂O₃ on amorphous In₃GaZn₂O₈", "series": ["a proton's hop in amorphous Al₂O₃, towards the channel's middle, in a stack of amorphous Al₂O₃ on amorphous In₃GaZn₂O₈, by its depth at interface 1, amorphous In₃GaZn₂O₈ under amorphous Al₂O₃"], "model": "The clean cell has 270 atoms and is 11.0 × 11.0 Å in the plane. It repeats 15 Å of amorphous In₃GaZn₂O₈ and 12 Å of amorphous Al₂O₃, with no vacuum. The periodic stack has 15 Å of amorphous In₃GaZn₂O₈ and 12 Å of amorphous Al₂O₃, with two abrupt interfaces and no hydrogen. Both glasses were melted and quenched together, with walls to keep their cations from mixing, on the learned potential NEP89, and then annealed on the learned potential PET-MAD, while a restraint kept the layers from polarising along the normal. This one was chosen from 8 that r²SCAN relaxed, by their energies, gaps, built-in fields and odd coordinations. It was quenched as InGaZnO₄, and In then replaced half of the Ga, evenly in depth and on the sites with more neighbours. r²SCAN aged it by keeping whichever of 882 local disturbances lowered it, and relaxed its atoms and its period at a fixed area. The glass rearranged on that replacement, with atoms moving by up to 2.1 Å, so a site may have other neighbours than in the InGaZnO₄ stack. It is one model of many possible local structures.", "method": "Plane-wave PAW DFT in our DFT code, with waves that fade out about a cutoff of 510 eV and end at 561, the one k-point (¼, ¼, ¼) and 0.01 eV of Gaussian smearing. A model of springs sketched routes for this step, with its possible partners and the sides from which they meet. A learned potential followed those, and proposed 4 routes. The meta-GGA r²SCAN took a single point at each one's top, and relaxed the ends of the lowest 3, with all atoms free in a fixed lattice. It ran a climbing-image nudged elastic band of five inner images on 1 of them. The screened hybrid HSE06 then relaxed that route's ends and band again. The values in the double range-separated hybrid HISS are single points on HSE06's structures. A charge's periodic images are removed by this study's own solution of Komsa and Pasquarello's model for layered dielectrics. A band edge is the bulk's in the same functional, lined up by the potential in its layer. Every functional's start, top and end were solved with a search for lower electronic states. This is one step at one site of one model, and another mechanism can be lower. The energies have no vibrations, tunnelling or temperature.", "known_errors": "Against 10 measured activation energies of H₂'s reaction with dangling bonds and of the H's loss, with zero-point terms, HSE06 was 0.35 eV off on average (16% of their size). That missed our marks, but beat predicting no change between like cases. The others' mean misses were: HISS 0.36 eV (17%), r²SCAN 0.39 eV (18%). At the Si and Ge of a channel, its barriers counted from H₂ in the gas were on average 0.33 eV too low (21%), and its energies to free an H atom 0.48 eV too high (18%). Some of the measured barriers count from H₂ dissolved in the oxide, which could move that first error by 0.1 eV (6%) either way. Those are all in Si, SiGe, SiC or SiO₂, and no other material's, passivant's or step's energy was checked. In 162 cases drawn at random, a wider search from another seed found a top over 0.1 eV lower in r²SCAN for 11, by up to 1.05 eV (65% of its barrier). In 124 cases, VASP's r²SCAN barrier on the same structures differed by 0.01 eV on average (0.9%).", "notes": ["In HSE06 the program warned that an end may lie above its minimum, which would make the barrier from it too low.", "The two paths differ in whether Ga11–O264, Zn44–O104 and Zn44–O264 change, so some of the functionals' spread may come from that."], "conventions": "The reaction energy is the end's less the start's. Each is this route's own local minimum, with the reactants or the products side by side, and their lowest form can lie well under it. Atoms keep their numbers in the clean stack, but for added ones and the site's own H, which follow those, and z runs across the layers. Each near atom is given in one periodic image, so a bond may cross the cell's edge. An IAO charge is an atom's charge in our DFT code's intrinsic atomic orbitals. This thin cell's gap is wider than the bulk's, so it can hold a carrier on atoms that it would leave in a thick layer.", "bonds_in_HSE06": {"broken": ["Ga11–O264", "Zn44–O104", "O134–Al171", "O205–H271"], "formed": ["Zn44–O264", "O106–H271", "O134–Al179", "Al171–O205"]}, "barrier_eV": {"HSE06": 0.37, "HISS": 0.51, "r²SCAN": 0.39}, "reverse_barrier_eV": {"HSE06": 0.13, "HISS": 0.2, "r²SCAN": 0.2}, "reaction_energy_eV": {"HSE06": 0.24, "HISS": 0.31, "r²SCAN": 0.18}, "agreement_of_the_functionals": {"spread_of_the_barrier": "0.14 eV, or 38% of HSE06's barrier", "all_give_the_reaction_energy_one_sign": true}, "paths": {"HSE06": {"distance_along_it_angstrom": [0.0, 0.57, 1.03, 1.6, 1.88, 2.23, 2.87], "uncorrected_energy_eV": [0.0, 0.08, 0.39, 0.2, 0.23, 0.25, 0.22], "lengths_angstrom": {"Ga11–O264": [2.17, 2.12, 2.08, 2.08, 2.15, 2.32, 2.69], "Zn44–O104": [2.18, 2.16, 2.14, 2.15, 2.17, 2.28, 2.62], "Zn44–O264": [2.54, 2.64, 2.67, 2.63, 2.57, 2.39, 2.09], "O106–H271": [2.17, 1.78, 1.23, 1.0, 0.99, 0.99, 0.99], "O134–Al171": [2.01, 2.0, 2.02, 2.09, 2.25, 2.4, 2.62], "O134–Al179": [2.71, 2.63, 2.59, 2.58, 2.35, 2.18, 2.01], "Al171–O205": [2.58, 2.36, 2.23, 2.04, 2.02, 2.0, 1.97], "O205–H271": [0.97, 1.0, 1.26, 1.81, 1.82, 1.84, 1.91]}}, "r²SCAN": {"distance_along_it_angstrom": [0.0, 0.49, 0.9, 1.37, 1.65, 1.97, 2.24], "uncorrected_energy_eV": [0.0, 0.01, 0.09, 0.38, 0.26, 0.19, 0.18], "lengths_angstrom": {"O106–H271": [2.13, 2.02, 1.78, 1.22, 1.04, 1.0, 0.99], "O134–Al171": [2.02, 2.06, 2.16, 2.22, 2.3, 2.48, 2.61], "O134–Al179": [2.65, 2.47, 2.25, 2.17, 2.12, 2.05, 2.01], "Al171–O205": [2.56, 2.48, 2.32, 2.18, 2.09, 2.01, 1.98], "O205–H271": [0.98, 0.98, 1.0, 1.28, 1.6, 1.8, 1.91]}}}, "hydrogen's_vibrations_in_r²SCAN": {"moving_atoms_with_all_others_held": ["H271"], "harmonic_modes_per_cm": {"start": [708, 1153, 3398], "top": ["840i", 1372, 1485], "end": [956, 1113, 3134]}, "zero_point_energy_to_add_eV": {"barrier": {"H": -0.149, "D": -0.105}, "reverse_barrier": {"H": -0.145, "D": -0.103}, "reaction_energy": {"H": -0.003, "D": -0.002}}}, "rates": {"about": "Estimates as (kT/h) exp(−barrier/kT), with any zero-point term above, and with no entropy or tunnelling. They are for atoms that already lie as at that end, so the supply of a reactant isn't in them. A barrier under 0.15 eV has none, nor has a path with no top between its ends, or an end that is held or that lies over a dip. The isotope ratio is from the harmonic partition functions of the modes above. An error of 0.1 eV is a factor of 18 at 125 °C, and of 6 at 400 °C.", "forward at 125 °C": {"log10_per_second": {"HSE06": 10.1, "HISS": 8.3, "r²SCAN": 9.9}, "spread_in_decades": 1.8, "rate_over_that_with_D_for_every_moving_H": 3.9}, "forward at 400 °C": {"log10_per_second": {"HSE06": 11.5, "HISS": 10.4, "r²SCAN": 11.3}, "spread_in_decades": 1.1, "rate_over_that_with_D_for_every_moving_H": 2.4}}, "electrons_in_HSE06": {"gap of amorphous In₃GaZn₂O₈, eV": 2.26, "start": {"iao_charges": {"H271": 0.4, "O106": -0.86, "O205": -0.75}}, "top": {"iao_charges": {"H271": 0.37, "O106": -0.79, "O205": -0.82}}, "end": {"iao_charges": {"H271": 0.39, "O106": -0.72, "O205": -0.9}}}, "ends_in_HSE06": {"start": [{"atom": "H271", "bonds_angstrom": {"O205": 0.973}}, {"atom": "O106", "bonds_angstrom": {"Al179": 1.801, "Ga11": 1.913, "In25": 2.11}, "bond_angles_degrees": [93.6, 118.8, 146.8]}, {"atom": "O205", "bonds_angstrom": {"H271": 0.973, "Al183": 1.796, "Al154": 1.861}, "bond_angles_degrees": [103.1, 104.2, 145.1]}], "end": [{"atom": "H271", "bonds_angstrom": {"O106": 0.989}}, {"atom": "O106", "bonds_angstrom": {"H271": 0.989, "Al179": 1.923, "Ga11": 2.024, "In25": 2.267}, "bond_angles_degrees": [90.8, 91.7, 103.0, 103.2, 124.5, 137.3]}, {"atom": "O205", "bonds_angstrom": {"Al183": 1.761, "Al154": 1.802, "Al171": 1.974}, "bond_angles_degrees": [95.0, 117.2, 136.6]}]}, "near_atoms_in_HSE06_angstrom": {"start": {"H271": [-0.27, -0.04, 0.55], "O106": [0.0, -0.25, -1.59], "O205": [0.05, 0.13, 1.46], "O122": [0.23, -2.3, 0.57], "Al179": [-0.42, 1.43, -2.08], "Al183": [0.22, -1.53, 2.14], "In25": [1.53, -1.6, -1.06], "Al154": [-0.46, 1.88, 1.81], "Al171": [2.34, 1.14, 0.86], "O101": [-2.38, -1.13, -0.22], "O215": [-1.97, 1.54, 0.9], "Ga11": [-1.73, -0.94, -2.02], "O134": [2.03, 1.8, -1.01], "O229": [2.74, -0.55, 0.38], "Al178": [-1.47, -2.62, 0.1], "O210": [1.15, 2.47, 1.19], "O216": [-2.12, 0.95, -2.12], "Al164": [-3.13, 0.18, 0.72], "O264": [-1.24, -3.01, -1.58], "O228": [2.38, 0.8, 2.72], "O117": [2.35, -1.22, -2.96], "O220": [1.63, -1.78, 3.1], "O112": [0.26, 1.82, -3.64], "O79": [-0.2, 2.05, 3.55], "Zn44": [-2.12, -3.38, -3.94], "O104": [-1.66, -3.57, -6.06]}, "top, those over 0.1 Å from the start": {"H271": [0.0, 0.0, 0.0], "O106": [0.0, -0.19, -1.21], "O205": [0.24, 0.2, 1.22], "Al183": [0.26, -1.39, 2.07], "In25": [1.59, -1.67, -0.99], "Al171": [2.25, 1.09, 0.87], "Ga11": [-1.74, -0.99, -1.93], "Al178": [-1.44, -2.59, 0.21], "O210": [1.19, 2.54, 1.25], "O264": [-1.19, -2.95, -1.51]}, "end, those over 0.1 Å from the start": {"H271": [-0.16, -0.08, -0.42], "O106": [-0.02, -0.18, -1.39], "O205": [0.33, 0.2, 1.41], "O122": [0.16, -2.28, 0.48], "Al179": [-0.14, 1.62, -2.04], "Al183": [0.22, -1.44, 2.04], "In25": [1.61, -1.72, -1.03], "Al171": [2.13, 0.93, 1.08], "O101": [-2.44, -1.1, -0.35], "Ga11": [-1.88, -0.62, -2.07], "O134": [1.73, 1.86, -1.34], "Al178": [-1.53, -2.63, 0.0], "O216": [-1.96, 1.21, -2.12], "O264": [-1.32, -3.21, -1.63], "O228": [2.47, 0.82, 2.87], "O112": [0.29, 1.78, -3.73], "Zn44": [-2.14, -3.34, -3.55]}}, "run_times": ["r²SCAN relaxation in our DFT code (270 atoms): 64 s on 16 vCPUs (AMD EPYC).", "r²SCAN single point with a search for lower states in our DFT code, 4 runs (270 to 271 atoms): 129 to 224 s each on 16 vCPUs (AMD EPYC).", "sketches of the reaction's routes from a model of springs: 3 s on 2 vCPUs (AMD EPYC).", "searches for saddles and their ends with a learned potential, and not DFT (271 atoms): 24 s on one shared H100.", "r²SCAN single point in our DFT code, 4 runs (271 atoms): 41 to 52 s each on 16 vCPUs (AMD EPYC, Intel Xeon).", "r²SCAN relaxation of a reaction's end in our DFT code, 6 runs (271 atoms): 98 to 167 s each on 16 vCPUs (AMD EPYC).", "r²SCAN elastic band in our DFT code (271 atoms): 794 s on 16 vCPUs (AMD EPYC).", "HSE06 relaxation in our DFT code (270 atoms): 32 s on one H200.", "HSE06 single point with a search for lower states in our DFT code (270 atoms): 598 s on 32 vCPUs (AMD EPYC).", "HSE06 relaxation of a reaction's end in our DFT code (271 atoms): 20 s on one H200.", "HSE06 relaxation of a reaction's end in our DFT code (271 atoms): 18 s on one H100.", "HSE06 elastic band in our DFT code (271 atoms): 98 s on one H100.", "HSE06 single point with a search for lower states in our DFT code, 3 runs (271 atoms): 39 to 41 s each on one H100.", "HISS single point with a search for lower states in our DFT code (271 atoms): 54 s on one H200.", "HISS single point with a search for lower states in our DFT code (270 atoms): 909 s on 32 vCPUs (Intel Xeon).", "HISS single point with a search for lower states in our DFT code, 2 runs (271 atoms): 58 to 74 s each on one H100.", "r²SCAN displacements of hydrogen in our DFT code, 3 runs (271 atoms): 230 to 246 s each on 16 vCPUs (AMD EPYC)."]}